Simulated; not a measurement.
{"formula": "RbPO2F2", "space_group": "Pnma", "property": "Seebeck coefficient against doping and temperature", "of": {"carriers": "holes"}, "method": {"name": "Boltzmann equation at a constant relaxation time, on r²SCAN's bands with spin–orbit coupling", "program": "The DFT code and BoltzTraP2 26.3.1", "known_error": "In our only tests with gaps over 1 eV in r²SCAN, on three oxides and TiCoSb, whose gaps reach 2.2 eV, it fell short of all 14 measured coefficients, typically by a third."}, "notes": ["BoltzTraP2 interpolated the bands from 82 k-points that symmetry leaves distinct, and misses further points near the edges by about 1 meV.", "Each mass is that of one parabolic band with as many holes and the same conductivity or Seebeck coefficient.", "The values without an axis are for grains of all orientations side by side.", "While one sign of carrier conducts, the coefficient depends on how the relaxation time changes with energy, and not on its length. The second set of values has scattering in proportion to the density of states, which in doped crystals missed measurements by more, nearly always falling short, and sometimes had the wrong sign.", "Doping only moves the Fermi level in the static crystal's bands, which is crude at 10²¹ per cm³. Phonon drag and polarons are left out, and whether the crystal can be so doped or so heated isn't calculated.", "The remaining notes are on the crystal's structure and ground state.", "The gap in r²SCAN is typically 20 to 30% too narrow, by our tests."], "caution": "Some of these results are doubtful; see the notes after them.", "structure": {"cell": {"a": 7.932, "b": 6.562, "c": 7.727}, "sites": [["Rb", "4c", 0.1347, 0.25, 0.1415], ["P", "4c", 0.117, 0.25, 0.6836], ["O", "8d", 0.1165, 0.0529, 0.7757], ["F", "4c", 0.2677, 0.25, 0.5506], ["F", "4c", 0.4712, 0.25, 0.955]], "relaxed_in": "r²SCAN", "starting_structure": "a measured one from the Crystallography Open Database"}, "values": {"net_doping_per_cm3": [1e+18, 1e+19, 1e+20, 1e+21], "seebeck_coefficient_microvolt_per_K": {"300 K": [777, 578, 380, 178], "600 K": [810, 612, 413, 212], "900 K": [829, 630, 432, 230]}, "seebeck_coefficient_with_scattering_by_density_of_states_microvolt_per_K": {"300 K": [758, 560, 361, 162], "600 K": [799, 600, 402, 200], "900 K": [820, 622, 423, 222]}, "seebeck_coefficient_by_axis_microvolt_per_K": {"a": {"300 K": [813, 615, 417, 219], "600 K": [845, 646, 448, 247], "900 K": [864, 666, 467, 267]}, "b": {"300 K": [778, 579, 381, 178], "600 K": [806, 607, 408, 206], "900 K": [823, 624, 425, 223]}, "c": {"300 K": [768, 569, 370, 169], "600 K": [810, 612, 414, 213], "900 K": [829, 631, 432, 231]}}, "conductivity_over_relaxation_time_1e18_per_ohm_m_s": {"300 K": [0.0019, 0.019, 0.19, 1.7], "600 K": [0.001, 0.01, 0.1, 0.92], "900 K": [0.00065, 0.0065, 0.065, 0.6]}, "conductivity_over_relaxation_time_by_axis_1e18_per_ohm_m_s": {"a": {"300 K": [0.00036, 0.0036, 0.036, 0.35], "600 K": [0.00026, 0.0026, 0.026, 0.25], "900 K": [0.0002, 0.002, 0.02, 0.19]}, "b": {"300 K": [0.0035, 0.035, 0.35, 3.2], "600 K": [0.0019, 0.019, 0.18, 1.7], "900 K": [0.0012, 0.012, 0.12, 1.1]}, "c": {"300 K": [0.0018, 0.018, 0.18, 1.6], "600 K": [0.00092, 0.0092, 0.091, 0.83], "900 K": [0.00059, 0.0059, 0.059, 0.55]}}, "fermi_level_below_the_valence_band_top_eV": {"300 K": [-0.19, -0.13, -0.07, -0.01], "600 K": [-0.43, -0.31, -0.19, -0.07], "900 K": [-0.68, -0.5, -0.32, -0.14]}, "conductivity_mass_in_electron_masses": {"300 K": [15, 15, 15, 17], "600 K": [28, 28, 28, 31], "900 K": [43, 43, 44, 47]}, "seebeck_mass_in_electron_masses": {"300 K": [9.0, 9.0, 8.9, 7.9], "600 K": [5.8, 5.8, 5.8, 5.3], "900 K": [4.5, 4.5, 4.4, 4.1]}, "highest_power_factor_over_relaxation_time_1e10_W_per_m_K2_s": {"300 K": 5.5, "600 K": 4.1, "900 K": 3.2}, "doping_at_that_power_factor_per_cm3": {"300 K": 8e+20, "600 K": 1e+21, "900 K": 1e+21}, "seebeck_coefficient_at_that_power_factor_microvolt_per_K": {"300 K": 195, "600 K": 212, "900 K": 230}, "gap_of_these_bands_eV": 6.17}, "ground_state": {"method": "r²SCAN", "program": "dft", "energy_above_hull_meV_per_atom": 0, "magnetic_order": "none"}, "notes_on_the_results": {"notes": ["The holes are so heavy that they may hop rather than move in bands, which the calculation assumes.", "The bands have a gap of 6.17 eV, against a gap of 6.17 eV without spin–orbit coupling.", "Within 0.3 eV of their top, the valence bands have maxima at the zone-boundary point k = (0.5, 0, 0.5) (one valley, shared by 2 bands) and at the zone-boundary point k = (0.5, 0, 0) (one valley, 0.12 eV lower). Here k is in the reciprocal axes of the conventional cell. Valleys with a barrier of under 15 meV between them count as one.", "The highest power factor is sought among the dopings of 10¹⁷ to 10²¹ per cm³ that give the coefficient the carriers' own sign, and leave the Fermi level within 0.5 eV of the gap. At 600 and 900 K it is still rising at one of those limits."]}, "run_times": {"this_property": ["r²SCAN+SOC single point with band energies, 3 runs (24 atoms, 24 k-points): from 25 s (bands at 27 k-points) to 52 s (bands at 61 k-points) on 16 vCPUs (AMD EPYC), summing to 1.7 min.", "BoltzTraP2, band interpolation and Boltzmann transport (24 atoms, 11 bands, 82 irreducible k-points): 4 s on 4 vCPUs (AMD EPYC).", "BoltzTraP2, band interpolation and search for valleys (24 atoms, 11 bands, 82 irreducible k-points): 3 s on 4 vCPUs (AMD EPYC).", "Together these used 28 vCPU-minutes."]}}